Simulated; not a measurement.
{"formula": "Bi2AlSe2BrCl4", "space_group": "P-1", "property": "effective masses", "method": {"name": "r²SCAN+rVV10 without spin–orbit coupling or phonons, as the bare bands' conductivity masses, averaged over each edge's carriers at 300 K", "program": "The DFT code and BoltzTraP2 26.3.1", "known_error": "Without spin–orbit coupling, masses in compounds of Tl, Pb, Bi, Po or At can be far off, and in our tests on two lead chalcogenides were about four times the measured ones or more."}, "notes": ["A carrier's mass is the harmonic mean over directions.", "The distance to the next band is the least at one k-point, among the states within 0.1 eV of the edge.", "Spin–orbit coupling on its heavy atoms can change the masses markedly.", "Values are capped at 50 mₑ. A heavier mass is only rough, and the interpolation's noise can make it far too light.", "Coordinates of k are in the reciprocal axes of the conventional cell.", "The remaining notes are on the crystal's structure and ground state.", "Without spin–orbit coupling, the gap in r²SCAN+rVV10 of a compound of Pb, Bi or Po can be far wider than the real one, as it is in PbTe and Bi₂Te₃.", "With spin–orbit coupling a gap in r²SCAN+rVV10 is usually too narrow, so it needn't be nearer the real one than the gap without."], "values": {"electron_mass_mₑ": 0.28, "electron_masses_by_direction_mₑ": {"along b": 0.14, "at 11° from the normal to the bc plane": 0.27, "normal to the ab plane": 9.2}, "electron_mass_within_layers_mₑ": 0.19, "electron_density_of_states_mass_mₑ": 0.55, "effective_density_of_conduction_states_at_300_K_per_cm3": 1e+19, "conduction_bottom_at": "zone-boundary point k = (0.5, 0, 0.5)", "distance_to_the_next_conduction_band_eV": 0.81, "hole_mass_mₑ": 0.97, "hole_masses_by_direction_mₑ": {"along b": 0.58, "at 12° from the normal to the bc plane": 0.74, "normal to the ab plane": "over 50"}, "hole_mass_within_layers_mₑ": 0.65, "hole_density_of_states_mass_mₑ": 1.7, "effective_density_of_valence_states_at_300_K_per_cm3": 5.5e+19, "valence_top_at": "Γ", "distance_to_the_next_valence_band_eV": 0.59}, "structure": {"cell": {"a": 6.827, "b": 8.217, "c": 11.319, "alpha": 68.86, "beta": 73.73, "gamma": 72.49}, "sites": [["Bi", "2i", 0.2786, 0.1208, 0.1235], ["Bi", "2i", 0.2788, 0.6133, 0.1309], ["Al", "2i", 0.1646, 0.2285, 0.4624], ["Se", "2i", 0.4316, 0.7103, 0.8652], ["Se", "2i", 0.4392, 0.2104, 0.8562], ["Br", "1a", 0, 0, 0], ["Br", "1c", 0, 0.5, 0], ["Cl", "2i", 0.051, 0.1534, 0.6668], ["Cl", "2i", 0.0604, 0.6487, 0.6618], ["Cl", "2i", 0.3353, 0.9888, 0.4095], ["Cl", "2i", 0.3493, 0.4229, 0.4154]], "relaxed_in": "r²SCAN+rVV10", "starting_structure": "a measured one from the Crystallography Open Database"}, "ground_state": {"method": "r²SCAN+rVV10", "program": "dft", "energy_above_hull_meV_per_atom": 0, "magnetic_order": "none"}, "notes_on_the_results": {"notes": ["Holes, whose edge lies at Γ: 0.58 mₑ along b, 0.74 at 12° from the normal to the bc plane and 84 normal to the ab plane, with a harmonic mean of 0.97. Within the layers the mass runs from 0.58 mₑ along b to 0.74 at 11° from the normal to the bc plane, with a harmonic mean of 0.65. Their density-of-states mass, with all bands and valleys, is 1.69 mₑ. At the edge's own wavevector, the next band lies 0.72 eV lower. Among the states within 0.1 eV of the edge, that vertical distance falls to about 0.59 eV."]}, "run_times": {"this_property": ["r²SCAN+rVV10 single point with band energies, 6 runs (20 atoms, 18 k-points): from 10 s (bands at 20 k-points) to 53 s (bands at 259 k-points) on 16 vCPUs, summing to 3.4 min.", "BoltzTraP2, band interpolation and Boltzmann transport (20 atoms, 2 bands, 578 irreducible k-points): 21 s on 4 vCPUs (AMD EPYC).", "Together these used 56 vCPU-minutes."]}}